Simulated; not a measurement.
{"formula": "Cu2WS4", "space_group": "I-42m", "property": "point defect", "of": {"defect": "W vacancy"}, "method": {"name": "r²SCAN+rVV10 supercell at one k-point, searched from several starting structures in PBEsol, corrected for its size, and set against HSE06's band edges", "program": "VASP 6.6.1, with our DFT code for the band edges and the permittivity, and pydefect 0.10.1 for the correction"}, "notes": ["Charges from +2 to −6 were calculated, in a supercell of 56 atoms whose images lie 10.8 Å apart. There, at one mean-value k-point, away from Γ, VASP relaxed 55 defect structures with PBEsol, and then, with r²SCAN+rVV10, the best at each charge that the defect held. A relaxation stops, often at its first step in the second functional, once it is predicted to gain under 4 meV more in the first or 8 meV in the second, and that gain is counted. One that runs out of steps may have up to 50 meV left. The size correction (after Kumagai and Oba) uses a static permittivity of 5.0 to 7.5 by axis.", "The remaining notes are on the crystal's structure and ground state.", "r²SCAN+rVV10 puts Cu's and Ag's filled d levels too high, so such a compound's gap is typically 0.6 to 1.1 eV too narrow, and can close."], "caution": "Some of these results are doubtful; see the notes after them.", "values": {"host_band_gap_eV": 2.33, "stable_charges": [0, -1, -2], "further_charges_may_be_stable": true, "transition_levels": [{"charges": "0/-1", "above_valence_band_eV": 1.58, "below_conduction_band_eV": 0.75}, {"charges": "-1/-2", "above_valence_band_eV": 2.26, "below_conduction_band_eV": 0.07}], "formation_energy_with_fermi_level_at_valence_band_top_eV": {"0": 2.12, "-1": 3.69, "-2": 5.96}, "formation_energy_with_fermi_level_in_mid_gap_eV": 2.12, "growth_for_these_energies": {"favours_the_defect": "most", "chemical_potentials_from_elements_at_0_K_eV": {"W": -2.63}, "in_equilibrium_with": ["the phases into which the crystal would decompose, in its place", "solid WS₂ from the Materials Project", "solid CuS from our own calculations", "solid CuS₂ from the Materials Project"]}, "opposite_growth": {"chemical_potentials_from_elements_at_0_K_eV": {"W": -1.93}, "in_equilibrium_with": ["the phases into which the crystal would decompose, in its place", "solid WS₂ from the Materials Project", "solid CuS from our own calculations", "solid Cu₃S₂ (structure by analogy)"], "adds_to_formation_energy_eV": 0.7}, "unpaired_electrons": {"0": 0, "-1": 1, "-2": 0}, "capture_of_a_carrier": {"charge_before": -1, "captures": "hole", "zero_phonon_line_eV": 1.58, "relaxation_energy_eV": 0.27, "mean_phonon_energy_meV": null, "huang_rhys_factor": null, "classical_barrier_to_nonradiative_capture_eV": null, "emission_peak_if_radiative_eV": 1.31, "emission_width_at_300_K_eV": 0.28}}, "structure": {"cell": {"a": 5.393, "c": 10.119}, "sites": [["Cu", "4c", 0, 0.5, 0], ["W", "2a", 0, 0, 0], ["S", "8i", 0.239, 0.239, 0.1274]], "relaxed_in": "r²SCAN+rVV10", "starting_structure": "a measured one from the Crystallography Open Database"}, "ground_state": {"method": "r²SCAN+rVV10", "program": "our DFT code", "energy_above_hull_meV_per_atom": 39, "magnetic_order": "none"}, "repeats": [{"of": "the study of a defect", "report": ["Where the record gives no value, any figure that this repeat has for it isn't a value either.", "With r²SCAN+rVV10, our DFT code recomputed the charge states that are stable or nearly so, on VASP's structures, with its own PAW files and elemental energies. The conditions of growth, the permittivity and HSE06's shift of the band edges weren't recomputed. Our DFT code's orbitals weren't examined, so VASP's runs decide which states count, and which of them move with a band edge. VASP's values are in brackets. Counting from the valence-band top, it has (+1/0) at 0.35 eV (0.34 eV); (0/−1) at 1.56 eV (1.58 eV); (−1/−2) at 2.24 eV (2.26 eV). The defect's formation energy in mid-gap is 2.22 eV (2.12 eV), and its emission peaks at 1.31 eV (1.31 eV). The band is 0.27 eV wide (0.28 eV) at 300 K, but that keeps the phonons' energy from VASP's forces. The light is that of the transition that was picked from VASP's levels, and its relaxation is 0.25 eV (0.27 eV).", "The repeat doesn't remove any doubt that the notes give."], "run_times": {"this_calculation": ["Our DFT code, r²SCAN+rVV10 single point, 6 runs (1 k-point): from 15 s (55 atoms) to 30 s (55 atoms, spin-polarised, charged cell) on 4 vCPUs (AMD EPYC), summing to 2.2 min.", "pydefect, finite-size charge corrections, 4 runs: 2 to 3 s each on 4 vCPUs (AMD EPYC), summing to 10 s.", "Our DFT code, r²SCAN+rVV10 single point with band energies, 2 runs (7 atoms, 147 k-points): 7 s (bands at 4 k-points) and 9 s (bands at 26 k-points) on 4 vCPUs (AMD EPYC).", "Together these used 10 vCPU-minutes."]}}], "notes_on_the_results": {"notes": ["Aligned by the mean electrostatic potential, HSE06's valence-band top lies 0.50 eV below r²SCAN+rVV10's, and its conduction-band bottom 0.23 eV above r²SCAN+rVV10's, whose gap is 1.60 eV with the supercell's settings. These values leave out spin–orbit coupling, which narrows the ground state's gap by 0.02 eV. Unless it is said below, a deep level stays put while those edges move, so its depth changes by that edge's shift.", "It isn't clear whether one of its orbitals shifts with a band edge from r²SCAN to HSE06, which leaves its donor level (between 1.99 and 2.33 eV below the conduction-band bottom) unsettled.", "At a charge of −2, its 4 nearest S (at first 2.23 Å away) move about 0.4 Å inwards, and its 4 nearest Cu (at first 2.70 Å away) move about 0.25 Å inwards, and 4 atoms have between them formed 2 S–S bonds of 2.13 Å. At a charge of −1, with one unpaired electron and 79% of the atoms' spin on four S and four Cu, its 4 nearest S (at first 2.23 Å away) move about 0.45 Å inwards, and its 4 nearest Cu (at first 2.70 Å away) move about 0.2 Å inwards, and 4 atoms have between them formed 2 S–S bonds of 2.08 Å. At a charge of 0, one S atom nearby moves 2.1 Å, into the empty site, and then has 3 S at 2.07 Å. At a charge of +1, with one unpaired electron and 53% of the atoms' spin on four Cu and three S, one S atom nearby moves 2.1 Å, into the empty site, and then has 3 S at 2.07 Å.", "These energies put the crystal 39 meV per atom above its competing phases of other formulas, so it is taken as level with them, which narrows the chemical potentials' range or fixes them.", "At a charge of −1 the defect can capture a hole from the valence-band top, which frees 1.58 eV. The atoms then rearrange, by 17.5 amu^½ Å in mass-weighted distance, and give 0.27 eV to phonons, so the emission peaks at 1.31 eV. An atom moves by 1.5 Å or more, so that distance is too long if a like site lies nearer. By the forces that set off that motion, the phonons' mean energy is 14 meV, and so the Huang–Rhys factor is 19. That makes the band 0.15 eV wide at half its height in the cold, and 0.28 eV at 300 K. The two states' parabolas cross 1.6 eV up, which is the classical barrier to capture without light. Any error in HSE06's gap passes into these energies. One pair of parabolas doesn't describe so long a move, so the phonons' energy, the Huang–Rhys factor and the barrier can't be trusted. In our tests in GaN, this method's emission peaks were 0.15 to 0.9 eV too low.", "At a charge of −4 or above, the vacancy's holes can bond the anions around it in many ways. So further starting structures brought those anions together, or moved one towards the empty site. The most promising new structures, if any, were also relaxed in r²SCAN+rVV10, and count where it finds them clearly lower. A still lower one isn't ruled out. That near the conduction-band bottom, and at so high a charge, (−1/−2) may not lie in the gap at all, given the error of the correction for the cell's size.", "These further numbers aren't settled. At a charge of −1 the search for a trapped hole found one that is bound by 2.08 eV, but only 12% of it lies on its leading atom. The distortion that traps the hole costs 0.05 eV, so that its light would peak at 0.20 eV.", "The energy at a charge of +1 turns on whether one of its orbitals shifts with a band edge from r²SCAN to HSE06, so neither that nor its levels are settled. Whether a charge more positive than 0 is stable isn't known, since that turns on an energy that this method can't give.", "These numbers aren't settled, and are only for information. With the Fermi level at the valence-band top, the formation energy came out at 2.53 eV at a charge of +2, 1.77 eV at +1 and 17.58 eV at −5. Counted from the valence-band top, the runs put the level (+1/0) at 0.34 eV.", "With the Fermi level at the valence-band top, the formation energy is 9.50 eV at a charge of −3, 12.82 eV at −4 and 22.06 eV at −6. By these runs those charges are never stable, and in a larger cell the defect may not keep them.", "The level (−1/−2) lies inside r²SCAN's own conduction band, and would leave the gap if it moved with that edge to HSE06's. At a charge of 0 and +1 it has in effect become S on W's site beside a vacancy of S. No barrier to that change was calculated, so a plain vacancy may persist, with other levels. Only the nearest neighbours are listed, so longer bonds may be left out."], "on_the_method": {"known_error": "This sort of defect wasn't checked systematically, but donors' levels deeper than 0.1 eV were 0.4 eV from measured ones on average, and anion vacancies' 0.6 eV; formation energies were 0.5 eV off for Schottky and Frenkel pairs, nearly all in halides, and a like calculation of neutral oxygen vacancies was 0.8 eV off."}}, "run_times": {"this_property": ["Our DFT code, r²SCAN single point, 2 runs (7 atoms): 7 s (75 k-points) and 10 s (245 k-points) on 4 vCPUs (AMD EPYC).", "Our DFT code, r²SCAN single point with band energies, 3 runs (7 atoms, 75 k-points): from 9 s (bands at 12 k-points) to 14 s (bands at 63 k-points) on 4 vCPUs (AMD EPYC), summing to 34 s.", "Our DFT code, HSE06 single point with band energies (7 atoms, 75 k-points, bands at 5 k-points): 45 s on 16 vCPUs (AMD EPYC).", "Our DFT code, r²SCAN single point with band energies (7 atoms, 147 k-points, bands at 4 k-points): 9 s on 4 vCPUs (AMD EPYC).", "Our DFT code, r²SCAN DFPT Γ-point phonons, permittivity and Born charges with their ground state (7 atoms, 5×5×5 k-mesh, further k-points of its own for the field's response): 22 s on 16 vCPUs (AMD EPYC).", "pydefect, finite-size charge corrections, 67 runs: 2 to 4 s each on 4 vCPUs (AMD EPYC), summing to 2.9 min.", "Its runs, timed or not, include those on the perfect crystal, and any on an element, but not those behind its hull of competing phases."]}}